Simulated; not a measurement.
{"formula": "Ba6Fe8S15", "space_group": "I4/m", "property": "refractive index and optical absorption", "method": {"name": "r²SCAN by independent particles, moved to HSE06's gap, without excitons, local fields, phonons or spin–orbit coupling", "program": "dft", "known_error": "We have no test on magnets, and in our tests on 54 other crystals with direct gaps over 1.2 eV, it missed the refractive index measured below the gap by 3% on average."}, "notes": ["HSE06 can open a false gap in a magnetic chalcogenide, pnictide or intermetallic compound of V, Cr, Fe, Co or Ni that is really a metal, or make a real gap far too wide: in one of our tests three times the measured one.", "The onsets share the error of HSE06's gap. In our tests on 44 magnetic insulators of 3d metals, HSE06 missed the measured gap, mostly an edge of absorption, by 0.7 eV on average, and was usually too wide.", "The remaining notes are on the crystal's structure and ground state.", "r²SCAN's large moments can open a gap in a chalcogenide or pnictide of Fe, Co or Ni that is really a metal, as FeSe is, though a real gap may also be over twice as wide.", "r²SCAN can choose the wrong magnetic order, or give one to a crystal that really has none."], "caution": "Some of these results are doubtful; see the notes after them.", "values": {"refractive_index_at_long_wavelengths": 2.75, "electronic_permittivity": 7.6, "refractive_index_at_589_nm": 3.17, "refractive_index_at_589_nm_by_polarisation": {"across c": 2.23, "along c": 5.03}, "birefringence_at_long_wavelengths": 0.281, "birefringence_at_589_nm": 2.802, "abbe_number": null, "onset_of_direct_absorption_at_1_per_μm_eV": 1.21, "onset_above_band_gap_eV": 0.04, "onset_of_direct_absorption_at_10_per_μm_eV": 1.48, "direct_absorption_at_589_nm_per_μm": 13, "efficiency_of_an_ideal_solar_cell_0.5_μm_thick_by_direct_absorption_percent": 28.8}, "structure": {"cell": {"a": 11.55, "c": 10.15}, "sites": [["Ba", "4e", 0, 0, 0.3044], ["Ba", "8h", 0.1266, 0.2516, 0], ["Fe", "16i", 0.0636, 0.3452, 0.3703], ["S", "2a", 0, 0, 0], ["S", "4c", 0, 0.5, 0], ["S", "8h", 0.3065, 0.6105, 0], ["S", "16i", 0.078, 0.7233, 0.2304]], "relaxed_in": "r²SCAN", "starting_structure": "a measured one from the Crystallography Open Database"}, "ground_state": {"method": "r²SCAN", "program": "dft", "energy_above_hull_meV_per_atom": 14, "magnetic_order": "antiferromagnetic"}, "notes_on_the_results": {"notes": ["Every transition is moved up by 0.77 eV, which makes the least direct gap 1.18 eV, as in HSE06. The band gap in HSE06 is 1.16 eV, and without phonons nothing is absorbed between the two.", "The transition across r²SCAN's least direct gap is forbidden or nearly so: its Kane energy 2|p|²/m is under 0.01 eV. The first transition at that point whose mean Kane energy is 1 eV or more lies 2.23 eV higher.", "Some polarisation reaches 1 per μm at 1.19 eV, and at 1.47 eV all of them do, a spread of 0.28 eV. By axis, it is first reached at 1.47 eV across c and 1.19 eV along c. In between, the strongest absorption falls back to 0.21 per μm, at 1.38 eV.", "Up to 8 eV, the mean ε₂, smoothed, has peaks of 5.3 at 1.6 eV, 4.6 at 2.1 eV, 5.6 at 2.9 eV and 6.5 at 7.3 eV.", "Light of 589 nm lies above the direct gap, so the index there is the real part of a complex one, which we haven't tested and which can change fast with the wavelength. The mean index rises by 0.0734 from 656 to 486 nm, for an Abbe number of 29.7, which doesn't count, since the crystal absorbs at or near those wavelengths.", "The mean indices, the absorption, its onsets and the efficiency are from n and k averaged over the three principal polarisations, whose permittivities are the eigenvalues of the complex tensor. The electronic permittivity is the mean of those eigenvalues in the static limit, and so needn't be the mean index squared. At 589 nm the three polarisations have indices of 2.23, 2.23 and 5.03, and coefficients 4πk/λ of 5.0, 5.0 and 29 per μm. Where the polarisations differ much, a real film or powder can be far from their mean, depending on its grains' size and orientation.", "Sunlight (AM1.5G) offers 41.8 mA/cm² above the band gap of 1.16 eV, of which a film 500 nm thick on a mirror, with no reflection at its front, absorbs 36.1. With only the radiative loss of a perfect absorber with that gap, a film's efficiency would be 28.8%. That is as uncertain as the absorption near the edge.", "The shift exceeds the gap that it corrects, so the strength of the absorption near the edge is uncertain. Where that absorption is strong, the index is uncertain too, even at long wavelengths. In a magnet one shift for all transitions is crude, and those within an ion's own shell, which colour many such crystals, are missing."]}, "run_times": {"this_property": ["HSE06 single point with band energies, 2 runs (58 atoms, 4 k-points, bands at 3 k-points, spin-polarised): 32 min to 1.9 h each on 32 vCPUs (AMD EPYC).", "PBEsol+U single point (58 atoms, 2 k-points, spin-polarised): 2.1 min on 4 vCPUs (AMD EPYC).", "PBEsol+U search for the lowest filling of the orbitals (58 atoms, 2 k-points, spin-polarised, light settings): 7.6 min on 16 vCPUs (AMD EPYC).", "PBEsol+U single point (58 atoms, 2 k-points, spin-polarised): 38 s on 4 vCPUs (AMD EPYC).", "r²SCAN single point with independent-particle optics (58 atoms, 36 k-points, 389 empty bands, spin-polarised): 87 min on 32 vCPUs (AMD EPYC).", "r²SCAN single point with independent-particle optics (58 atoms, 36 k-points, 1 k-point for the optics, 211 empty bands, spin-polarised): 3.9 min on 16 vCPUs (AMD EPYC).", "Together these used 128 vCPU-hours."]}}